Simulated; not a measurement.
{"formula": "C12H24CaCl2N6O7", "space_group": "C2", "property": "second-order optical susceptibility", "method": {"name": "r²SCAN perturbation theory to third order, for the electrons at low frequency with the ions held, on the structure from r²SCAN+rVV10", "program": "The DFT code, with our own scripts for the figures over directions", "known_error": "In our tests on 17 crystals with gaps over 1.5 eV in r²SCAN, a main entry was typically 15% from the one measured with infrared light and at worst 3 times it, in NaNO₂, and small entries were far rougher."}, "notes": ["The response has local fields but no excitons, and keeps r²SCAN's own gap, which is about 5.0 eV on its k-mesh, though a mesh can miss the band edges.", "d is half of χ⁽²⁾, in Voigt's notation with x along a, y along b and z normal to both. Symmetry, and Kleinman's at low frequency, gives the entries that aren't listed, and all change sign in the inverted crystal.", "A powder's d is Kurtz and Perry's root mean square over orientations, which ignores phase matching. The largest d is a size, without its sign.", "Miller's ratio is the powder's d over the cube of the mean linear susceptibility.", "The groups that contain hydrogen are held in one orientation here. In a real crystal such groups often turn or are disordered, which can average their share of the effect away.", "The remaining notes are on the crystal's structure and ground state.", "The gap in r²SCAN+rVV10 is typically 20 to 30% too narrow, by our tests."], "caution": "Some of these results are doubtful; see the notes after them.", "values": {"powder_d_pm_per_V": 0.34, "largest_d_with_pump_and_harmonic_polarised_alike_pm_per_V": 0.59, "light_polarised_for_that_d": "along b", "d_pm_per_V": {"d22": 0.59, "d16": -0.44, "d14": 0.06, "d23": 0.0}, "refractive_indices_for_light_polarised": {"at θ = 30° from z and φ = 0° from x": 1.526, "along b": 1.616, "at θ = 60° from z and φ = 180° from x": 1.641}, "miller_ratio_pm_per_V": 0.092}, "structure": {"cell": {"a": 20.561, "b": 5.013, "c": 10.651, "beta": 115.81}, "sites": [["Ca", "2a", 0, 0.0121, 0], ["C", "4c", 0.0766, 0.517, 0.9199], ["C", "4c", 0.1001, 0.3854, 0.8168], ["C", "4c", 0.1806, 0.3201, 0.8939], ["C", "4c", 0.2122, 0.1959, 0.8061], ["C", "4c", 0.2255, 0.9084, 0.6684], ["C", "4c", 0.2278, 0.7715, 0.21], ["O", "2b", 0, 0.9851, 0.5], ["O", "4c", 0.064, 0.763, 0.9063], ["O", "4c", 0.0743, 0.3689, 0.0126], ["O", "4c", 0.0872, 0.9511, 0.2351], ["N", "4c", 0.0858, 0.5665, 0.6979], ["N", "4c", 0.1836, 0.9678, 0.7298], ["N", "4c", 0.2205, 0.5866, 0.2977], ["H", "4c", 0.0324, 0.1024, 0.4816], ["H", "4c", 0.0339, 0.6364, 0.6564], ["H", "4c", 0.0692, 0.2021, 0.7764], ["H", "4c", 0.0779, 0.8033, 0.2846], ["H", "4c", 0.0941, 0.1069, 0.2951], ["H", "4c", 0.0928, 0.4735, 0.6183], ["H", "4c", 0.1208, 0.7352, 0.7238], ["H", "4c", 0.1793, 0.5769, 0.3261], ["H", "4c", 0.1856, 0.1873, 0.9791], ["H", "4c", 0.1898, 0.9322, 0.1671], ["H", "4c", 0.2101, 0.5024, 0.9412], ["H", "4c", 0.2182, 0.7405, 0.6002], ["Cl", "4c", 0.0919, 0.4408, 0.4113]], "relaxed_in": "r²SCAN+rVV10", "starting_structure": "a measured one from the Crystallography Open Database"}, "ground_state": {"method": "r²SCAN+rVV10", "program": "dft", "energy_above_hull_meV_per_atom": 126, "magnetic_order": "none"}, "notes_on_the_results": {"notes": ["A polar vibration, at 22 cm⁻¹, is too near zero to tell whether the crystal would distort."]}, "run_times": {"this_property": ["r²SCAN DFPT Raman tensors and χ⁽²⁾ with their ground state (52 atoms, 18 k-points, 32-point k-mesh for the density and further k-points of its own for the field's response): 2.1 min on 16 vCPUs (Intel Xeon)."]}}